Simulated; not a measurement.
{"formula": "MnInMoF6", "space_group": "P-31c", "property": "magnetic ground state among collinear orders", "method": {"name": "r²SCAN+U (U = 1.7 eV on Mn and 2.7 eV on Mo)", "program": "dft", "known_error": "On oxides and halides with a U in our tests, it told rightly whether a magnet has a net moment or is an antiferromagnet in 158 of 184, missed measured ordered moments by 0.3 μB on average, and gave an order to 10 of 11 that really have none. Its competing phases and elements may have used any of our builds. Put on one zero, their energies agreed within 0.13 meV per atom in nine of ten, but about one magnetic run in fifty ended in another state."}, "notes": ["The moments are spins alone, and a site's is that within a sphere whose radius is about 0.4 of its atom's shortest bond. That holds only a third to three quarters of a 4d or 5d ion's spin.", "The gap in r²SCAN+U may be too narrow, but a U on Mo or W can also open a gap in a crystal that is really a metal."], "caution": "Some of these results are doubtful; see the notes after them.", "structure": {"cell": {"a": 5.67, "c": 11.472}, "sites": [["Mn", "2c", "1/3", "2/3", 0.25], ["In", "2b", 0, 0, 0], ["Mo", "2d", "2/3", "1/3", 0.25], ["F", "12i", 0.0079, 0.3717, 0.6551]], "relaxed_in": "r²SCAN+U (U = 1.7 eV on Mn and 2.7 eV on Mo)", "starting_structure": "a calculated one from the Alexandria database"}, "values": {"magnetic_order": "ferromagnetic", "kind_of_order_is_decided_in_this_method": false, "net_moment_μB_per_formula_unit": 8.0, "magnetisation_T": 0.58, "site_moments_μB": {"Mn": 4.29, "Mo": 1.77, "F": 0.05}, "list_of_orders": [{"order": "parallel spins", "energy_meV_per_magnetic_atom": 0}, {"order": "spins opposed in none of the Mn–Mo pairs at 3.27 Å, half at 5.74 Å and none at 6.55 Å", "energy_meV_per_magnetic_atom": 0.0}, {"order": "spins opposed in none of the Mn–Mo pairs at 3.27 Å, all at 5.74 Å and none at 6.55 Å", "energy_meV_per_magnetic_atom": 0.1}, {"order": "spins opposed in 1/3 of the Mn–Mo pairs at 3.27 Å, half at 5.74 Å and 2/3 at 6.55 Å", "energy_meV_per_magnetic_atom": 3.8}, {"order": "spins opposed in all of the Mn–Mo pairs at 3.27 Å, none at 5.74 Å and all at 6.55 Å", "energy_meV_per_magnetic_atom": 11.2}, {"order": "Mn opposed to Mo (spins opposed in all of the Mn–Mo pairs at 3.27 Å, all at 5.74 Å and all at 6.55 Å)", "energy_meV_per_magnetic_atom": 11.2}]}, "ground_state": {"method": "r²SCAN+U", "program": "dft", "energy_above_hull_meV_per_atom": 65}, "notes_on_the_results": {"notes": ["By their coarse meshes of k-points, the list's energies can be several meV off.", "The lowest calculated mixture of competing phases rests on the fitted energy of Mo, with which that metal's compounds are usually off by 0.1 eV for each of its atoms, and seldom by over 0.3. Alloys and other metal-rich compounds of Mo are left out in r²SCAN+U, and one of them might lower the mixture.", "The magnetic order is undecided, since the lowest states are too close to rank with confidence. One of them has opposed spins and no net moment, and the values are for another.", "This is the lowest state found from 15 collinear starts. The list's distances and energies, per Mn or Mo atom, are from rougher runs with fewer k-points, on the structure relaxed from parallel spins. The gap depends on the order: in r²SCAN+U and on the same k-points, another state, with opposed spins and no net moment, has a gap that is 0.28 eV wider. The list leaves out further states, from +3.8 up."]}}